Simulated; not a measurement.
{"formula": "Cs2KNpCl6", "space_group": "R-3m", "property": "magnetic ground state among collinear orders", "method": {"name": "r²SCAN+rVV10", "program": "dft", "known_error": "On compounds of Ce, Yb and the actinides in our tests, it told rightly whether a magnet has a net moment or is an antiferromagnet in 29 of 41, and gave moments to 30 of 43 that have no magnetic order."}, "notes": ["The moments are spins alone, and a site's is that within a sphere whose radius is about 0.4 of its atom's shortest bond.", "The values with spin–orbit coupling rest on a further run, with no atom moved and the spins started along c. All the others leave it out. A small change in an actinide's spin doesn't show that the coupling matters little.", "A partly filled 5f shell has several states in r²SCAN, and a calculation can end in one that is up to 0.1 eV per atom above the lowest, with another gap and another ranking of the magnetic orders.", "The moments on neptunium are the spins alone, without the orbital moment, which opposes the spin and is usually as large or larger. The real moments on neptunium, and their order, may be quite different, or they may vanish.", "r²SCAN puts the filled 5f levels of neptunium too high and the empty ones too low, so the real gap may be much wider than r²SCAN's, as it was by 1.5 to 2 eV in our tests of three dioxides."], "caution": "Some of these results are doubtful; see the notes after them.", "values": {"magnetic_order": "ferromagnetic", "kind_of_order_is_decided_in_this_method": false, "net_moment_μB_per_formula_unit": 4.0, "magnetisation_T": 0.13, "site_moments_μB": {"Np": 3.66}, "with_spin_orbit": {"sizes_of_spin_moments_μB": {"Np": 3.53}, "net_spin_moment_μB_per_formula_unit": 3.88}, "without_it_on_the_same_k_points": {"sizes_of_spin_moments_μB": {"Np": 3.66}, "net_spin_moment_μB_per_formula_unit": 4.0}}, "structure": {"cell": {"a": 7.962, "c": 19.593}, "sites": [["Cs", "6c", 0, 0, 0.2565], ["K", "3a", 0, 0, 0], ["Np", "3b", 0, 0, 0.5], ["Cl", "18h", 0.158, 0.842, 0.5825]], "relaxed_in": "r²SCAN+rVV10", "starting_structure": "a calculated one from the Open Quantum Materials Database"}, "ground_state": {"method": "r²SCAN+rVV10", "program": "dft", "energy_above_hull_meV_per_atom": 38}, "notes_on_the_results": {"notes": ["The magnetic order is undecided, since the lowest states are too close to rank with confidence. One of them has opposed spins and no net moment, and the values are for another. The spins lie 8.0 Å or more apart and hardly couple, so they would be paramagnetic at all but the lowest temperatures.", "This is the lowest state found from seven collinear starts. With the full k-points, and relaxed only where that promised a gain, the best other state, in which the share of Np–Np pairs that are opposed is 1/3 at 7.96 Å and 2/3 at 7.99 Å, lies within 0.1 meV per Np of it."]}}